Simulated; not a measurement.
{"formula": "Mg2Sn2AsP3", "space_group": "C2", "property": "surface energy and band edges", "of": {"face": "(1 0 0)", "terminations": ["AsP, with MgSn at 1.47 Å beneath it as cut", "MgSn, with 2 P at 1.42 Å beneath it as cut"]}, "method": {"name": "r²SCAN+rVV10 on a slab", "program": "dft"}, "notes": ["The cut breaks 2.8 Mg–As (2.60 Å), 2.8 Mg–P (2.53 Å), 2.8 Sn–As (2.59 Å) and 2.8 Sn–P (2.52 Å) bonds per nm², for the two new faces together.", "The slab's two sides differ, so its energy and stress are their means, and any pair of numbers is in the order of the terminations.", "The slab is bare and stoichiometric. A learned potential (PET-OMat) chose its cut.", "The values leave out spin–orbit coupling.", "The remaining notes are on the crystal's structure and ground state.", "The gap in r²SCAN+rVV10 is typically 20 to 30% too narrow, by our tests."], "caution": "Some of these results are doubtful; see the notes after them.", "values": {"mean_surface_energy_J_per_m2": null, "ionisation_energy_eV": null, "electron_affinity_eV": null}, "structure": {"cell": {"a": 12.981, "b": 5.911, "c": 5.949, "beta": 117.08}, "sites": [["Mg", "4c", 0.129, 0, 0.871], ["Sn", "4c", 0.1257, 0.4899, 0.3791], ["As", "2a", 0, 0.7481, 0], ["P", "2b", 0, 0.2456, 0.5], ["P", "4c", 0.2496, 0.2421, 0.2555]], "relaxed_in": "r²SCAN+rVV10", "starting_structure": "a calculated one from the Open Quantum Materials Database", "slab": {"atoms": 32, "thickness_A": 23.1, "surface_cell": {"a": 5.91, "b": 5.95, "gamma": 90.0}}}, "ground_state": {"method": "r²SCAN+rVV10", "program": "dft", "energy_above_hull_meV_per_atom": 2, "magnetic_order": "none"}, "notes_on_the_results": {"notes": ["As cut, the slab has an electric field inside, from a polar cut or from charge that passes between its sides, and it wasn't relaxed. Another termination of this face needn't have one. Such a field tilts a slab's levels, and makes its energy depend on its thickness. So its figures are unreliable, and none is given as a value."], "on_the_method": {"known_error": "None applies, since it gives no value."}}, "run_times": {"this_property": ["The learned potential PET-OMat, first guess at the structure, which DFT may not use (8 atoms): 17 s on 4 vCPUs (AMD EPYC).", "The learned potential PET-OMat, screening and relaxations of candidate slabs, 3 runs (at most 128 atoms): from 57 s (1 face) to 4.1 min (15 faces) on 16 vCPUs, summing to 6.0 min.", "r²SCAN+rVV10 single point, 14 runs: from 6 s (8 atoms, 54 k-points) to 2.8 min (64 atoms, 6 k-points, cell with vacuum) on 4 vCPUs, summing to 13 min.", "r²SCAN+rVV10 single point, 4 runs: from 10 s (16 atoms, 90 k-points) to 92 s (32 atoms, 80 k-points, cell with vacuum) on 16 vCPUs, summing to 2.5 min.", "r²SCAN+rVV10 single point, 3 runs: from 4 s (8 atoms, 1,040 k-points) to 9 s (64 atoms, 40 k-points, cell with vacuum) on one H100 GPU, summing to 18 s.", "r²SCAN+rVV10 relaxation in a fixed cell, 2 runs (cell with vacuum, 5 steps): 84 s (24 atoms, 9 k-points) and 4.4 min (48 atoms, 6 k-points) on 4 vCPUs (Intel Xeon).", "r²SCAN+rVV10 relaxation in a fixed cell, 3 runs (cell with vacuum): from 16 s (24 atoms, 9 k-points, 5 steps) to 92 s (48 atoms, 6 k-points, 6 steps) on 16 vCPUs, summing to 2.5 min.", "r²SCAN+rVV10 single point with band energies (40 atoms, 9 k-points, bands at 20 k-points, cell with vacuum): 34 s on 16 vCPUs (AMD EPYC).", "r²SCAN+rVV10 single point with band energies (8 atoms, 32 k-points, bands at 1 k-point): 5 s on 4 vCPUs (Intel Xeon 6975P-C).", "HSE06 single point with band energies (8 atoms, 48 k-points, bands at 2 k-points): 37 s on 16 vCPUs (Intel Xeon).", "r²SCAN+rVV10 single point with band energies (8 atoms, 48 k-points, bands at 1 k-point): 6 s on 4 vCPUs (Intel Xeon 6975P-C).", "r²SCAN+rVV10 single point with band energies, 5 runs (cell with vacuum): from 71 s (40 atoms, 9 k-points, bands at 20 k-points) to 5.1 min (64 atoms, 15 k-points, bands at 18 k-points) on 16 vCPUs, summing to 13 min.", "r²SCAN+rVV10 single point, 4 runs: from 26 s (24 atoms, 4 k-points, cell with vacuum) to 75 s (40 atoms, 9 k-points, cell with vacuum) on 4 vCPUs (Intel Xeon), summing to 2.8 min.", "r²SCAN+rVV10 single point, 12 runs (cell with vacuum): from 8 s (48 atoms, 3 k-points) to 3.4 min (32 atoms, 100 k-points) on 16 vCPUs, summing to 9.5 min.", "r²SCAN+rVV10 single point (8 atoms, 1,200 k-points): 4 s on one H100 GPU.", "HSE06 single point, 6 runs (cell with vacuum): from 25 s (24 atoms, 4 k-points) to 4.2 min (48 atoms, 6 k-points) on 16 vCPUs, summing to 10 min.", "r²SCAN+rVV10 relaxation in a fixed cell, 7 runs (cell with vacuum): from 23 s (48 atoms, 6 k-points, 6 steps) to 3.3 min (64 atoms, 8 k-points, 7 steps) on 16 vCPUs, summing to 10 min.", "Together these used 16 vCPU-hours and 21 s of an H100.", "These runs were for 8 cuts of its faces together."]}}